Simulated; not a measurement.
{"formula": "Ba2V2Te2O11", "space_group": "P2_1/m", "property": "the gap and the moments in a hybrid functional", "method": {"name": "a hybrid functional, starting from the crystal as relaxed in r²SCAN", "program": "dft", "settings": {"hybrid": "B3LYP"}, "run_in": "B3LYP", "as_run": ["The DFT code calculated the crystal as relaxed in r²SCAN, with no atom moved, in B3LYP, which has 20% exact exchange at every range, with parameters fitted to molecules."], "in_general": "Bands and any moments are made self-consistent in the hybrid from the ground state's magnetic order, with atoms held and without spin–orbit coupling. The less a crystal screens, the more exact exchange it needs. In our tests against 125 nonmagnetic solids' measured gaps, HSE06 was mostly nearer where PBE0 gave under 5 eV, which averaged 0.5 too wide. PBE0 was nearer above. Beyond 6.5 eV both fell short. The DFT code gives the levels and the moments, and our own scripts find the band edges among them."}, "notes": ["The DFT code calculated the crystal as relaxed in r²SCAN, with no atom moved, in B3LYP, which has 20% exact exchange at every range, with parameters fitted to molecules."], "values": {"band_gap_by_B3LYP_in_eV": 4.93}, "structure": {"cell": {"a": 7.525, "b": 7.684, "c": 9.629, "beta": 93.81}, "sites": [["Ba", "2e", 0.1313, 0.25, 0.3556], ["Ba", "2e", 0.8662, 0.25, 0.9275], ["V", "2e", 0.3887, 0.25, 0.0754], ["V", "2e", 0.6854, 0.25, 0.5131], ["Te", "4f", 0.289, 0.0359, 0.7382], ["O", "2e", 0.1959, 0.25, 0.6464], ["O", "2e", 0.3385, 0.25, 0.8896], ["O", "2e", 0.4846, 0.25, 0.4346], ["O", "2e", 0.6145, 0.25, 0.1175], ["O", "2e", 0.6787, 0.25, 0.6832], ["O", "4f", 0.082, 0.5195, 0.8195], ["O", "4f", 0.1949, 0.5676, 0.5507], ["O", "4f", 0.2957, 0.0751, 0.1422]], "relaxed_in": "r²SCAN", "starting_structure": "a measured one from the Crystallography Open Database"}, "notes_on_the_results": {"notes": ["Band gap (B3LYP): 4.93 eV, indirect, from the zone-boundary point k = (0.5, 0, 0) to the zone-boundary point k = (0.5, 0, −0.5). The least direct gap is 4.95 eV, at the zone-boundary point k = (0.5, 0, −0.5). r²SCAN's own gap is 3.55 eV, and its least direct gap is 3.57 eV. Here k is in the reciprocal axes of the conventional cell."]}, "run_times": {"this_calculation": ["B3LYP single point with band energies (34 atoms, 12 k-points, bands at 6 k-points): 65 s on 16 vCPUs (Intel Xeon)."]}}